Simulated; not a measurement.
{"formula": "NpTe", "space_group": "Fm-3m", "property": "optical response and colour of a metal", "method": {"name": "r²SCAN+rVV10", "program": "dft", "known_error": "In our tests on 21 metals, its reflectance near 633 nm missed the measured one by 4 percentage points in the median, but by 19 to 28 in copper, TiN and AuAl₂, and in an earlier test by 38 in VN."}, "notes": ["The spectrum is that of independent particles, without local fields or spin–orbit coupling. The free electrons' damping isn't calculated, but taken as 0.1 eV. The transitions between bands are smeared by 0.1 eV, and their lifetimes, which would smooth peaks and dips, are left out.", "A reflectance is a flat surface's at normal incidence, and the colour is that of its mirror reflection in daylight. They and ε are means over polarisations. The film is free-standing and has that mean ε, and the sunlight is AM1.5G. The sphere is far smaller than the wavelength, and a value for a range is a mean over photon energy. The dip is the lowest clear local minimum from 390 to 750 nm, and its place is only rough.", "These are the figures of the magnetic order that is given, and can change much with that order. The plasma energy and colour can be far off if the moments are false. Correlation, which makes the electrons of a narrow f band heavier, is left out, so the real plasma energies are probably lower. Its magnetic order, with its orbitals, has less symmetry than the structure, and so adds to any difference between polarisations. Domains, or warmth, would average that part out. r²SCAN+rVV10 misplaces the f levels of Np, so the transitions from or to them are unreliable.", "The lowest plasmon is taken as the first energy at which ε₁ rises through zero with an ε₂ under 2, or under 5 if that zero is sharp. The strongest peak of energy loss can lie far higher. Over 8 eV ε₁ often grazes zero, so the plasmon can be many eV wide, and another zero could have counted. Its energy hasn't been tested against measurement.", "The remaining notes are on the crystal's structure and ground state.", "A partly filled 5f shell has several states in r²SCAN, and a calculation can end in one that is up to 0.1 eV per atom above the lowest, with another gap and another ranking of the magnetic orders. In our tests, r²SCAN's volumes for metals with moments on uranium, plutonium or americium ran from 6% too small to 15% too large.", "The ground state's moments on neptunium are the spins alone, without the orbital moments that spin–orbit coupling brings. The real moments on neptunium, and their order, may be quite different, and in many such metals they vanish.", "DFT can miss strong correlation in the 5f bands of neptunium, so the real states at the Fermi level may be quite different.", "r²SCAN+rVV10 can give a metal moments that are too large, or that the real one lacks, and can choose the wrong order."], "caution": "The crystal's structure or ground state is in some doubt; see the notes after the results.", "values": {"unscreened_plasma_energy_of_free_electrons_eV": 2.88, "lowest_plasmon_eV": 11.52, "interband_onset_eV": null, "reflectance_percent": {"450 nm": 25, "550 nm": 33, "633 nm": 40, "650 nm": 41}, "permittivity_at_633_nm": {"ε1": -0.45, "ε2": 8.3}, "dip_in_reflectance": {"wavelength_nm": 420, "reflectance_percent": 20}, "interband_ε2": {"0.5 eV": 21, "0.75 eV": 16, "1 eV": 26, "1.25 eV": 23, "1.5 eV": 16, "2 eV": 8.0, "3 eV": 3.9, "5 eV": 7.5}, "plasmonic_quality_−ε1/ε2_at_633_nm": 0.05, "colour_CIELAB": {"L*": 65, "a*": 0, "b*": 13, "C*": 13}, "sunlight_absorbed_by_an_opaque_piece_percent": 54, "daylight_through_a_10_nm_film_percent": 51, "width_of_hyperbolic_range_eV": null, "absorption_of_a_small_sphere_in_water_um2_per_um3": {"400 to 700 nm": 25, "700 to 1350 nm": 8.6}, "mean_interband_ε2_from_800_to_2500_nm": 20}, "structure": {"cell": {"a": 6.271}, "sites": [["Np", "4a", 0, 0, 0], ["Te", "4b", 0.5, 0.5, 0.5]], "relaxed_in": "r²SCAN+rVV10", "starting_structure": "a calculated one from the Materials Project"}, "ground_state": {"method": "r²SCAN+rVV10", "program": "dft", "energy_above_hull_meV_per_atom": 0, "magnetic_order": "antiferromagnetic", "kind_of_order_is_decided_in_this_method": false}, "notes_on_the_results": {"notes": ["The free electrons' plasma energy is 2.88 eV (2.9 at 37° from b, 2.9 at 39° from c and 2.7 at 55° from a). The mean ε₁ first rises through zero at 0.73 eV, but with an ε₂ of 19 that is too damped to count as a plasmon. The lowest zero that is sharp, or has little loss, is the plasmon at 11.52 eV.", "Up to 8 eV, the mean ε₂ of the transitions between bands has local peaks of 26 at 1.1 eV and 11 at 6.2 eV. It is already over 1 at 0.3 eV, the lowest energy that is looked at, so no onset is given. A clear window, in which it stays under 1 just above the plasmon, is looked for only where the plasmon lies under 5 eV.", "At 633 nm, depending on the polarisation, the reflectance runs from 37 to 46%, a contrast of 8 points by the unrounded values.", "Between 0.5 and 5 eV, a small sphere of it in water absorbs with its most prominent peak at 2.64 eV, where its cross-section for each volume is 31 μm² per μm³ and ε is 1.0 + 5.3i. The sphere's plasmon needs ε₁ near −3.5 and a small ε₂.", "From 1.03 eV to 1.43 eV, ε₁ is negative for one polarisation and positive for another, and that is the widest of several such stretches. But to count as hyperbolic it has to be larger in size than ε₂ in both, and no such range is 0.05 eV wide. Within that stretch it comes nearest at 1.29 eV, where ε is −9.7 + 19i at 40° from a and 15 + 30i at 55° from a.", "The order of its spins splits polarisations that the structure makes alike, so its contrast between polarisations and any hyperbolic range may owe something to that order, and aren't given as values.", "The remaining notes are on the crystal's structure and ground state.", "In its magnetic order, a distortion strains the crystal by up to 1.8%, which is averaged out in the structure that is given.", "Its orders lie further apart than couplings of spins could put them, mostly by their fillings of the 5f orbitals, so the order is in doubt."]}, "run_times": {"this_property": ["r²SCAN+rVV10 single point with independent-particle optics (4 atoms, 2,025 k-points, 58 empty bands, k·p interpolation between the k-points, spin-polarised): 18 min on 16 vCPUs (AMD EPYC)."]}}